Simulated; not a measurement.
{"formula": "BaFeSi4O10", "space_group": "P4/ncc", "property": "the elastic constants, and the bulk, shear and Young's moduli", "method": {"name": "small strains, starting from the crystal as relaxed in revTPSS", "program": "VASP 6.6.1", "run_in": "revTPSS", "as_run": ["VASP strained the relaxed crystal, in revTPSS."], "by_quantity": ["bulk modulus: revTPSS, Hill's mean"], "in_general": "The cell is strained slightly along each independent direction, its atoms are relaxed, and the elastic constants are read from the stresses, in the ground state's own method and magnetic order. The moduli are Hill's means for a dense polycrystal at 0 K. They say how a perfect crystal gives at first, and nothing of when it yields or breaks. Our DFT code, VASP or ABINIT gives the forces and stresses, and our own scripts fit the constants to them. Outside our DFT code they also relax the atoms, and they correct VASP's stress for its cutoff."}, "notes": ["VASP strained the relaxed crystal, in revTPSS."], "structure": {"origin_choice": 2, "cell": {"a": 7.562, "c": 16.338}, "sites": [["Ba", "4b", 0.75, 0.25, 0], ["Fe", "4c", 0.25, 0.25, 0.0924], ["Si", "16g", 0.0158, 0.0669, 0.3453], ["O", "8f", 0.5301, 0.4699, 0.25], ["O", "16g", 0.0019, 0.2192, 0.8633], ["O", "16g", 0.0231, 0.1169, 0.0906]], "relaxed_in": "revTPSS", "starting_structure": "a measured one from the Crystallography Open Database"}, "values": {"bulk_modulus_in_GPa": 83, "shear_modulus_in_GPa": 26, "Young's_modulus_in_GPa": 71}, "notes_on_the_results": {"notes": ["Elastic constants in GPa (atoms relaxed under strains of about 1%, x along a and y in the plane of a and b): C₁₁ = 158, C₁₂ = 87.7, C₁₃ = 56.0, C₃₃ = 87.8, C₄₄ = 16.0, C₆₆ = 41.8.", "A polycrystal, by Hill's mean: bulk modulus 83.4 GPa, shear modulus 25.9 GPa, Young's modulus 70.5 GPa, Poisson's ratio 0.36."]}, "run_times": {"this_calculation": ["The learned potential PET-OMat, finite-difference Hessian to precondition DFT's relaxation, 5 runs (64 atoms): 15 to 24 s each on 4 vCPUs (Intel Xeon), summing to 1.7 min.", "VASP, revTPSS relaxation in a fixed cell for the elastic constants, 5 runs (64 atoms, 32 k-points, spin-polarised): from 67 min (2 steps) to 5.6 h (11 steps) on 32 vCPUs, summing to 16 h.", "Together these used 504 vCPU-hours."]}}